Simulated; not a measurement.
{"formula": "TiPt3", "space_group": "Pm-3m", "property": "phonon-limited electrical resistivity", "method": {"name": "Harmonic phonons and their coupling to the electrons by linear response in PBEsol, with spin–orbit coupling, and then the Boltzmann equation, whose result our own script scales to the converged plasma energy", "program": "dft", "known_error": "In our tests on 16 heavy metals it gave 0.6 to 1.3 times the measured resistivities, and typically 0.85 times."}, "notes": ["The mesh of phonons stands for a supercell 12 Å wide. The electrons' smearing of 0.4 eV, with which the phonons were calculated, can hide a weak charge-density wave. For the sums over the Fermi surface, the phonons and their coupling were interpolated onto a much denser mesh.", "The wire is a square one along an edge of the cubic cell, whose walls scatter every electron diffusely. Wires in other directions may differ: in our two tests on cubic metals, they gave up to 7% more in NiAl, and about twice as much in ReO₃.", "In our tests on 19 superconductors, which were without spin–orbit coupling, λ in PBEsol missed the value inferred from experiment by a factor of 1.4 on average.", "It's in PBEsol since we don't run r²SCAN's linear response with spin–orbit coupling."], "caution": "Some of these results are doubtful; see the notes after them.", "values": {"resistivity_300K_microohm_cm": 20, "resistivity_rise_300K_percent_per_K": 0.36, "resistivity_77K_microohm_cm": 3.1, "resistivity_of_8nm_wire_along_best_of_three_axes_300K_microohm_cm": 70, "current_weighted_mean_free_path_300K_nm": 26, "drude_lifetime_300K_fs": 51, "electronic_thermal_conductivity_by_wiedemann_franz_300K_W_per_m_K": 37, "plasma_energy_eV": 2.2, "root_mean_square_fermi_speed_1e6_m_per_s": 0.34, "states_of_both_spins_at_fermi_level_per_eV_per_atom": 0.23, "electron_phonon_coupling_lambda": 0.09, "transport_electron_phonon_coupling": 0.08, "phonon_energy_below_which_half_of_the_transport_coupling_lies_meV": 17, "phonon_energy_below_which_half_of_the_resistivity_at_77K_lies_meV": 14}, "structure": {"cell": {"a": 3.921}, "sites": [["Ti", "1a", 0, 0, 0], ["Pt", "3c", 0, 0.5, 0.5]], "relaxed_in": "r²SCAN", "starting_structure": "a measured one from the Crystallography Open Database"}, "ground_state": {"method": "r²SCAN", "program": "dft", "energy_above_hull_meV_per_atom": 0, "magnetic_order": "none"}, "notes_on_the_results": {"notes": ["The values aren't for the structure given, but for the one to which it relaxes again in PBEsol without spin–orbit coupling, where its volume is 1.6% smaller.", "The density of states is averaged over much less than 0.1 eV, and a mean over that range differs from it.", "In μΩ cm, the resistivity is 1207 times the transport coupling, λ_tr, over the square of the plasma energy in eV, times 0.96 for how fully 300 K excites the phonons, and times 0.98 for the rest: the current favours the states that scatter least, and the bands change within kT of the Fermi level. The rise with temperature and the value at 77 K are by Ziman's formula, which at 77 K lay 10 to 80% above the full Boltzmann equation in our tests.", "The mean free path isn't scaled to the converged plasma energy, and its convergence with the mesh for the Fermi surface wasn't checked. With an eighth of the points on the mesh for the Fermi surface, the resistivity comes out 4% higher, and the wire's differs by under 1%. The full mesh's density of states is within 3% of the converged one. The phonons' own mesh wasn't refined. The phonons were calculated directly at none of the wavevectors that would double the primitive cell, so an instability there could be missed."]}, "run_times": {"this_property": ["PBEsol single point (4 atoms, 128 k-points): 1 s on 4 vCPUs (AMD EPYC 9R45).", "PBEsol relaxation, 2 runs (4 atoms, 4 steps): 6 s (686 k-points) and 8 s (3,456 k-points) on 4 vCPUs.", "PBEsol+SOC DFPT electron–phonon coupling with its ground state, Boltzmann resistivity and Eliashberg equations (4 atoms, 9×9×9 k-mesh, 3×3×3 q-mesh, 26×26×26 fine k- and q-mesh): 3.7 min on 60 vCPUs (Intel Xeon).", "Together these used 3.8 vCPU-hours."]}}